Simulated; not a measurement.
{"formula": "SrNiIrZn", "space_group": "R3m", "property": "Bader charges", "method": {"name": "r²SCAN, with Bader's analysis of the density", "program": "our DFT code", "known_error": "In our tests on over 100 crystals, our DFT code's and VASP's mean charges of an element differed by 0.01 e in the median, and by about 0.3 e at most, in perchlorates, where our DFT code's match a calculation with all the electrons."}, "notes": ["A Bader charge is not an oxidation state: in a salt it's usually smaller, and in an alloy it also counts how the atoms share the space.", "Our own script averages the atoms' charges, and gives any maximum of the density on a bond between two like atoms of a non-metal or metalloid to those atoms.", "Electrons between the atoms, as in an electride, count as an atom's unless the density has a maximum there.", "The values leave out spin–orbit coupling."], "structure": {"cell": {"a": 4.231, "c": 15.666}, "sites": [["Sr", "3a", 0, 0, 0], ["Ni", "3a", 0, 0, 0.1891], ["Ir", "3a", 0, 0, 0.5087], ["Zn", "3a", 0, 0, 0.8093]], "relaxed_in": "r²SCAN", "starting_structure": "a calculated one from the Alexandria database"}, "values": {"mean_charges_e": {"Sr": 1.4, "Ni": -0.24, "Ir": -1.21, "Zn": 0.06}, "mean_basin_volumes_Å3": {"Sr": 20.1, "Ni": 16.3, "Ir": 28.3, "Zn": 16.2}}, "ground_state": {"method": "r²SCAN", "program": "our DFT code", "energy_above_hull_meV_per_atom": 41, "magnetic_order": "none"}, "run_times": {"this_property": ["Our DFT code, r²SCAN single point with Bader charges (4 atoms, 2,560 k-points): 36 s on 4 vCPUs (Intel Xeon)."]}}